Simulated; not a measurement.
{"formula": "Ca2ScAlSe5", "space_group": "Cmc2_1", "property": "dielectric response", "method": {"name": "r²SCAN perturbation theory, at 0 K", "program": "dft", "known_error": "In our tests against measurements, in r²SCAN, electronic permittivities over 5, in transition metals' compounds, were typically 16% too high (12 crystals), and static ones under 20 in those compounds were 13% off (10, mostly measured at room temperature)."}, "notes": ["The indices and the reflectance, at normal incidence, hold well below the gap and above the vibrations, and the polarisability is by Clausius and Mossotti's relation. A single permittivity is a mean over directions, and the single index and the reflectance follow from the mean electronic permittivity. The principal indices are listed lowest first, and the birefringence is their spread.", "Tensors have x along a and y in the plane of a and b, and a Born tensor is that of the atom at its site's listed position, with a row for each direction of the field. An element's sites are numbered in the structure's order.", "The listed frequencies are harmonic, at Γ and transverse, with each degenerate set given once. Stability away from Γ wasn't calculated.", "The static permittivity is for a cell that keeps its shape, so it leaves out any part from a piezoelectric strain.", "The remaining notes are on the crystal's structure and ground state.", "The gap in r²SCAN is typically 20 to 30% too narrow, by our tests."], "caution": "Some of these results are doubtful; see the notes after them.", "structure": {"cell": {"a": 3.927, "b": 17.604, "c": 12.599}, "sites": [["Ca", "4a", 0, 0.1137, 0], ["Ca", "4a", 0, 0.1291, 0.351], ["Sc", "4a", 0, 0.2094, 0.6434], ["Al", "4a", 0, 0.4393, 0.2423], ["Se", "4a", 0, 0.0474, 0.6325], ["Se", "4a", 0, 0.2888, -0.0012], ["Se", "4a", 0, 0.309, 0.2967], ["Se", "4a", 0, 0.3573, 0.6699], ["Se", "4a", 0, 0.4977, 0.9044]], "relaxed_in": "r²SCAN", "starting_structure": "a calculated one from the Alexandria database"}, "values": {"static_permittivity": 17.2, "electronic_permittivity": 6.29, "ionic_permittivity": 10.9, "refractive_index": 2.51, "principal_refractive_indices": [2.483, 2.489, 2.551], "birefringence": 0.067, "reflectance_below_the_gap": 0.185, "electronic_polarisability_Å3_per_formula_unit": 33.2, "static_permittivity_tensor": [[16.0, 0, 0], [0, 17.3, 0], [0, 0, 18.4]], "electronic_permittivity_tensor": [[6.51, 0, 0], [0, 6.19, 0], [0, 0, 6.17]], "born_charges_e": [{"site": "Ca1", "mean": 2.63, "tensor": [[2.38, 0, 0], [0, 2.71, 0.3], [0, 0.26, 2.81]]}, {"site": "Ca2", "mean": 2.73, "tensor": [[2.59, 0, 0], [0, 2.75, -0.35], [0, 0.1, 2.85]]}, {"site": "Sc", "mean": 3.49, "tensor": [[4.44, 0, 0], [0, 3.36, -0.2], [0, -0.21, 2.68]]}, {"site": "Al", "mean": 2.4, "tensor": [[2.59, 0, 0], [0, 2.53, 0.25], [0, 0.36, 2.08]]}, {"site": "Se1", "mean": -2.0, "tensor": [[-2.36, 0, 0], [0, -2.27, -0.05], [0, -0.04, -1.37]]}, {"site": "Se2", "mean": -2.5, "tensor": [[-3.29, 0, 0], [0, -1.59, 0.17], [0, 0.07, -2.61]]}, {"site": "Se3", "mean": -2.29, "tensor": [[-2.47, 0, 0], [0, -2.27, -0.14], [0, -0.18, -2.13]]}, {"site": "Se4", "mean": -2.39, "tensor": [[-2.06, 0, 0], [0, -2.81, -0.07], [0, -0.13, -2.3]]}, {"site": "Se5", "mean": -2.09, "tensor": [[-1.82, 0, 0], [0, -2.42, 0], [0, 0.13, -2.02]]}], "infrared_active_frequencies_cm-1": [46, 62, 63, 68, 69, 78, 83, 84, 89, 102, 110, 113, 114, 120, 123, 128, 130, 134, 135, 143, 146, 152, 153, 156, 159, 162, 167, 179, 181, 189, 198, 205, 208, 244, 245, 249, 263, 324, 347, 350, 427, 439], "permittivity_that_each_adds": [1.13, 0.07, 0.84, 0.6, 0.18, 0.02, 0.37, 0.26, 0.07, 0.25, 0.03, 0.02, 0.07, 0.06, 0.15, 0.0, 0.37, 0.03, 0.15, 0.01, 0.01, 0.72, 1.1, 0.0, 0.52, 0.14, 0.34, 1.96, 0.06, 0.22, 0.02, 0.02, 0.27, 0.25, 0.01, 0.14, 0.04, 0.22, 0.01, 0.13, 0.08, 0.01], "other_optical_frequencies_cm-1": [53, 74, 83, 105, 112, 145, 156, 181, 322], "highest_polar_longitudinal_frequency_cm-1": 440}, "ground_state": {"method": "r²SCAN", "program": "dft", "energy_above_hull_meV_per_atom": 34, "magnetic_order": "none"}, "notes_on_the_results": {"notes": ["The k-mesh may be coarse for the vibrations. It wasn't refined further, since a small error in their forces would change the static permittivity by under 4%.", "Of the 10.9 that the ions add to the mean permittivity, 1.96 comes from the vibration at 179 cm⁻¹ (kinetic energy 66% Sc and 29% Se), 1.13 from that at 46 cm⁻¹ (70% Se and 18% Ca) and 1.10 from that at 153 cm⁻¹ (53% Se and 43% Ca). The polar vibrations' mean frequency, weighted by what each adds and taken over inverse squares, is 91 cm⁻¹.", "The lowest optical vibration's kinetic energy is 70% Se and 18% Ca, and the highest one's 82% Al and 16% Se."]}, "run_times": {"this_property": ["r²SCAN DFPT Γ-point phonons, permittivity and Born charges with their ground state (18 atoms, 40 k-points, further k-points of its own for the field's response): 4.9 min on 16 vCPUs (Intel Xeon)."]}}